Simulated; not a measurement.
{"formula": "C16H15N3O4", "space_group": "P-1", "property": "Bader charges", "method": {"name": "r²SCAN+rVV10, with Bader's analysis of the density", "program": "our DFT code", "known_error": "In our tests on over 100 crystals, our DFT code's and VASP's mean charges of an element differed by 0.01 e in the median, and by about 0.3 e at most, in perchlorates, where our DFT code's match a calculation with all the electrons."}, "notes": ["Sites are numbered by element in the order of the structure's list, and are given only where an element's atoms differ by 0.05 e or more.", "A Bader charge is not an oxidation state: in a salt it's usually smaller, and in an alloy it also counts how the atoms share the space.", "Our own script averages the atoms' charges, and gives any maximum of the density on a bond between two like atoms of a non-metal or metalloid to those atoms.", "The remaining notes are on the crystal's structure and ground state.", "In a crystal of molecules, the gap in r²SCAN+rVV10 was typically 35 to 45% narrower than by G₀W₀ in our tests."], "values": {"mean_charges_e": {"C": 0.24, "H": 0.13, "O": -0.88, "N": -0.78}, "charges_of_unlike_sites_e": {"C1": 0.02, "C2": -0.05, "C3": 0.23, "C4": -0.03, "C5": 0.0, "C6": 0.02, "C7": -0.04, "C8": 0.0, "C9": -0.03, "C10": 0.01, "C11": 1.51, "C12": 0.02, "C13": 0.34, "C14": 1.52, "C15": 0.39, "C16": 0.0, "H1": 0.06, "H2": 0.13, "H3": 0.06, "H4": 0.06, "H5": 0.05, "H6": 0.11, "H7": 0.1, "H8": 0.06, "H9": 0.05, "H10": 0.08, "H11": 0.06, "H12": 0.5, "H13": 0.1, "H14": 0.49, "H15": 0.07, "O1": -1.26, "O2": -0.48, "O3": -1.27, "O4": -0.51, "N1": 0.35, "N2": -1.34, "N3": -1.34}, "mean_basin_volumes_Å3": {"C": 9.5, "H": 5.5, "O": 17.1, "N": 11.1}}, "structure": {"cell": {"a": 5.629, "b": 9.854, "c": 12.57, "alpha": 79.07, "beta": 81.37, "gamma": 84.55}, "sites": [["C", "2i", 0.0379, 0.1188, 0.2143], ["C", "2i", 0.0551, 0.7869, 0.1084], ["C", "2i", 0.0752, 0.245, 0.1451], ["C", "2i", 0.0747, 0.6682, 0.1874], ["C", "2i", 0.0886, 0.2121, 0.489], ["C", "2i", 0.0987, 0.6449, 0.8567], ["C", "2i", 0.1151, 0.3651, 0.7302], ["C", "2i", 0.1403, 0.6949, 0.496], ["C", "2i", 0.1578, 0.1289, 0.8881], ["C", "2i", 0.1757, 0.8962, 0.7167], ["C", "2i", 0.2799, 0.2794, 0.4032], ["C", "2i", 0.3132, 0.66, 0.7868], ["C", "2i", 0.3279, 0.28, 0.7273], ["C", "2i", 0.3311, 0.7669, 0.412], ["C", "2i", 0.3525, 0.7863, 0.716], ["C", "2i", 0.3501, 0.1622, 0.8071], ["H", "2i", 0.0506, 0.1132, 0.4706], ["H", "2i", 0.0686, 0.5484, 0.9124], ["H", "2i", 0.0982, 0.457, 0.6683], ["H", "2i", 0.1041, 0.5981, 0.4735], ["H", "2i", 0.1678, 0.189, 0.5656], ["H", "2i", 0.1749, 0.0344, 0.2141], ["H", "2i", 0.2051, 0.8115, 0.0447], ["H", "2i", 0.1787, 0.0368, 0.9495], ["H", "2i", 0.2164, 0.6675, 0.5732], ["H", "2i", 0.2104, 0.9937, 0.6628], ["H", "2i", 0.239, 0.6012, 0.1843], ["H", "2i", 0.4089, 0.0848, 0.3828], ["H", "2i", 0.4499, 0.5754, 0.7888], ["H", "2i", 0.4438, 0.5792, 0.3723], ["H", "2i", 0.4842, 0.9027, 0.1935], ["O", "2i", 0.297, 0.4055, 0.3817], ["O", "2i", 0.336, 0.3709, 0.0114], ["O", "2i", 0.3524, 0.8927, 0.3998], ["O", "2i", 0.4486, 0.1587, 0.0767], ["N", "2i", 0.3014, 0.2597, 0.0727], ["N", "2i", 0.4368, 0.1871, 0.3563], ["N", "2i", 0.4793, 0.6809, 0.356]], "relaxed_in": "r²SCAN+rVV10", "starting_structure": "a measured one from the Crystallography Open Database"}, "ground_state": {"method": "r²SCAN+rVV10", "program": "our DFT code", "energy_above_hull_meV_per_atom": 259, "magnetic_order": "none"}, "run_times": {"this_property": ["Our DFT code, r²SCAN+rVV10 single point with Bader charges (76 atoms, 72 k-points): 42 s on 16 vCPUs (AMD EPYC)."]}}